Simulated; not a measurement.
{"formula": "GaAlTe3", "space_group": "Cc", "property": "point defect", "of": {"defect": "interstitial H"}, "method": {"name": "DD-RSH-CAM supercell at one k-point, with the atoms held where r²SCAN+rVV10 left them after a search in PBEsol, and corrected for its size", "program": "VASP 6.6.1, with our DFT code for the band gap and the permittivities, and pydefect 0.10.1 for the correction", "known_error": "Hydrogen's levels were 0.13 eV from measured ones on average in eight semiconductors."}, "notes": ["Charges from +1 to −3 were calculated, in a supercell of 50 atoms whose images lie 11.7 Å apart. There, at one mean-value k-point, away from Γ, VASP relaxed 18 defect structures with PBEsol, and then, with r²SCAN+rVV10, the best at each charge that the defect held. A relaxation stops, often at its first step in the second functional, once it is predicted to gain under 4 meV more in the first or 8 meV in the second, and that gain is counted. One that runs out of steps may have up to 50 meV left. The size correction (after Kumagai and Oba) uses a static permittivity of 10.7 to 13.4 by axis.", "Only its likeliest places were calculated, so a lower one may have been missed. Only the nearest neighbours are listed, so longer bonds may be left out.", "The remaining notes are on the crystal's structure and ground state.", "Without spin–orbit coupling, a narrow gap in r²SCAN+rVV10 of a compound of Sb, Te, Hg or Tl can be too wide as well as too narrow.", "With spin–orbit coupling a gap in r²SCAN+rVV10 is usually too narrow, so it needn't be nearer the real one than the gap without."], "caution": "Some of these results are doubtful; see the notes after them.", "structure": {"cell": {"a": 7.243, "b": 12.686, "c": 7.218, "beta": 108.55}, "sites": [["Ga", "4a", 0, 0.2505, 0], ["Al", "4a", 0.0284, 0.0866, 0.5042], ["Te", "4a", 0.3623, 0.4225, 0.6183], ["Te", "4a", 0.3894, 0.2375, 0.1119], ["Te", "4a", 0.3994, 0.083, 0.6456]], "relaxed_in": "r²SCAN+rVV10", "starting_structure": "a calculated one, made by putting other elements into a structure from the Materials Project or the Crystallography Open Database and relaxing it with the learned potential PET-OMat"}, "values": {"host_band_gap_eV": 1.6, "stable_charges": [1, -1], "transition_levels": [{"charges": "+1/-1", "above_valence_band_eV": 0.87, "below_conduction_band_eV": 0.73}]}, "ground_state": {"method": "r²SCAN+rVV10", "program": "our DFT code", "energy_above_hull_meV_per_atom": 2, "magnetic_order": "none"}, "notes_on_the_results": {"notes": ["VASP then ran DD-RSH-CAM on three of the defect's structures and on the perfect cell, with the atoms held. Those are the states that were stable in r²SCAN or might become so, and the hybrid hasn't tested any other charge. The valence-band top is the perfect cell's highest level, moved by r²SCAN's step from its k-point to the true top, and the gap of 1.6 eV is DD-RSH-CAM's by our DFT code. These values leave out spin–orbit coupling, which narrows the ground state's gap by 0.15 eV. DD-RSH-CAM's share of exact exchange falls from 100% at short range to 12% at long range, which is the inverse of the crystal's electronic permittivity, and is half way between at 0.4 Å.", "As the Fermi level rises through the gap, the defect's charge goes from +1 to −1. (+1/−1) lies 0.87 eV above the valence-band top and 0.73 eV below the conduction-band bottom. It takes more than one electron at once (negative U), and there the charge 0 lies 0.71 eV higher by a hydrogen-like estimate.", "Counting from the valence-band top, the study from r²SCAN+rVV10's energies, in HSE06's gap of 1.4 eV, has (+1/−1) at 0.71 eV. That puts (+1/−1) 0.70 eV below HSE06's conduction-band bottom.", "At a charge of +1, it has 1 Te at 1.75 Å. At a charge of −1, it has 2 Al at 1.72 to 1.79 Å, and 2 Al atoms have moved 0.5 to 0.7 Å towards it.", "At a charge of −3 at least one starting structure didn't settle, or rearranged the whole cell, and is left out."]}, "run_times": {"this_property": ["Our DFT code, r²SCAN DFPT permittivity and Born charges with their ground state (10 atoms, 80 k-points, 7×7×7 k-mesh for the density and further k-points of its own for the field's response): 2.1 min on 16 vCPUs (AMD EPYC).", "Our DFT code, RPA@r²SCAN dielectric matrix at one q-point with its ground state (10 atoms, 3 k-points, 1,311 empty bands, 150 eV screening cutoff): 53 s on 16 vCPUs (Intel Xeon).", "Our DFT code, DD-RSH-CAM single point (10 atoms, 60 k-points): 3.5 min on 16 vCPUs (Intel Xeon).", "Our DFT code, DD-RSH-CAM's screened stand-in single point with band energies (10 atoms, 60 k-points, bands at 4 k-points): 6.4 min on 16 vCPUs (Intel Xeon).", "Our DFT code, r²SCAN single point, 2 runs (10 atoms): 13 s (36 k-points) and 28 s (5×5×5 k-mesh) on 4 vCPUs.", "Our DFT code, r²SCAN single point with band energies (10 atoms, 36 k-points, bands at 79 k-points): 13 s on 16 vCPUs (AMD EPYC).", "Our DFT code, r²SCAN single point with band energies, 3 runs (10 atoms, 36 k-points): from 18 s (bands at 10 k-points) to 29 s (bands at 45 k-points) on 4 vCPUs (AMD EPYC), summing to 69 s.", "Our DFT code, HSE06 single point with band energies (10 atoms, 60 k-points, bands at 4 k-points): 3.8 min on 16 vCPUs (Intel Xeon).", "Our DFT code, r²SCAN single point with band energies (10 atoms, 4×4×4 k-mesh, bands at 4 k-points): 19 s on 4 vCPUs (Intel Xeon).", "Our DFT code, r²SCAN DFPT Γ-point phonons, permittivity and Born charges with their ground state (10 atoms, 80 k-points, 7×7×7 k-mesh for the density and further k-points of its own for the field's response): 6.0 min on 16 vCPUs (Intel Xeon).", "pydefect, finite-size charge corrections, 22 runs: 1 to 3 s each on 4 vCPUs, summing to 45 s.", "Its runs, timed or not, include those on the perfect crystal, and the semilocal search for the defect's structures."]}}